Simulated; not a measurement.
{"formula": "Ta2Nb5Co6", "space_group": "R-3m", "property": "Bader charges", "method": {"name": "r²SCAN, with Bader's analysis of the density", "program": "our DFT code", "known_error": "In our tests on over 100 crystals, our DFT code's and VASP's mean charges of an element differed by 0.01 e in the median, and by about 0.3 e at most, in perchlorates, where our DFT code's match a calculation with all the electrons."}, "notes": ["Sites are numbered by element in the order of the structure's list, and are given only where an element's atoms differ by 0.05 e or more.", "A range is over the atoms of one site, which the magnetic order or its distortion makes unlike.", "A Bader charge is not an oxidation state: in a salt it's usually smaller, and in an alloy it also counts how the atoms share the space.", "Our own script averages the atoms' charges, and gives any maximum of the density on a bond between two like atoms of a non-metal or metalloid to those atoms.", "Electrons between the atoms, as in an electride, count as an atom's unless the density has a maximum there.", "The values leave out spin–orbit coupling.", "The remaining notes are on the crystal's structure and ground state.", "r²SCAN puts the magnetic metals Cr, Fe and Co too low in energy beside many of their compounds, so one that has been made can seem unstable, most of all where that element is among its competing phases.", "r²SCAN can give a metal moments that are too large, or that the real one lacks, and can choose the wrong order."], "caution": "The crystal's structure or ground state is in some doubt; see the notes after the results.", "structure": {"cell": {"a": 4.944, "c": 26.409}, "sites": [["Ta", "6c", 0, 0, 0.4496], ["Nb", "3a", 0, 0, 0], ["Nb", "6c", 0, 0, 0.1654], ["Nb", "6c", 0, 0, 0.3456], ["Co", "18h", 0.1628, 0.8372, 0.7454]], "relaxed_in": "r²SCAN", "starting_structure": "a calculated one, made by putting other elements into a structure from the Materials Project or the Crystallography Open Database and relaxing it with the learned potential PET-OMat"}, "values": {"mean_charges_e": {"Ta": 0.61, "Nb": 0.66, "Co": -0.75}, "charges_of_unlike_sites_e": {"Nb1": 0.48, "Nb2": 0.75, "Nb3": 0.66, "Co": {"from": -0.8, "to": -0.73}}, "mean_basin_volumes_Å3": {"Ta": 15.7, "Nb": 15.0, "Co": 13.4}}, "ground_state": {"method": "r²SCAN", "program": "our DFT code", "energy_above_hull_meV_per_atom": 48, "magnetic_order": "antiferromagnetic"}, "notes_on_the_results": {"notes": ["The remaining notes are on the crystal's structure and ground state.", "Another structure of this formula, one from OQMD in space group R-3m too but with its atoms arranged differently, lies 9 meV per atom below the crystal.", "In its magnetic order, a distortion strains the crystal by up to 1.7% and shifts atoms by up to 0.01 Å, which is averaged out in the structure that is given."]}, "run_times": {"this_property": ["Our DFT code, r²SCAN single point with Bader charges (13 atoms, 500 k-points, spin-polarised): 3.0 min on 16 vCPUs (AMD EPYC)."]}}